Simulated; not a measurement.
{"reaction": "Cu(hfac)(NCMe) → Cu(hfac) + MeCN", "what": "Loss of NCMe from (acetonitrile)(hexafluoroacetylacetonato)copper as a neutral molecule, in the gas", "ligands": {"hfac": "hexafluoroacetylacetonato", "NCMe": "acetonitrile"}, "about": "Each species is calculated as one uncharged molecule in vacuum, in its lowest form found, whatever its form in a real solid, liquid or vapour. Molecules are chosen to fill series, and some have never been made.", "series": ["Loss of L from Cu(hfac)L as a neutral molecule, in the gas", "Loss of NCMe from Cu(NCMe)Z as a neutral molecule, in the gas"], "method": {"program": "The DFT code, in Gaussian basis sets, with all electrons and scalar relativity (X2C).", "structures": "Shapes, conformers and spins were searched with the learned potential OrbMol-v2. The lowest few of each spin were then relaxed in PBE0-D3(BJ), which also gave the harmonic vibrations. That used x2c-TZVPPall on C and H, and the energies' basis on other atoms.", "energies": "Single points on those structures, each with a search for lower electronic states, in x2c-TZVPPall (quadruple zeta from K on) with added diffuse functions, and with no counterpoise correction. Open shells are unrestricted, and so is a singlet where that lowers it. Each species has the spin that is lowest in ωB97M-V, which is the main method. ωB97M(2) is a double hybrid. Its second-order term can fail badly for a partly filled d shell, above all in the first row.", "CCSD(T)": "On restricted Hartree–Fock orbitals, in x2c-TZVPPall, plus MP2's change on going to x2c-QZVPPall with added diffuse functions. Hf to Hg instead have cc-pwCVTZ-PP and cc-pwCVQZ-PP, with core potentials. The valence is correlated, with any shells just under it, and the rest is frozen. It isn't extrapolated to a complete basis.", "thermal_terms": "An ideal gas at 1 bar, of rigid rotors with PBE0-D3(BJ)'s unscaled harmonic vibrations. The entropy of modes under about 100 cm⁻¹ is damped by Grimme's formula. Only one conformer counts, so entropies and free energies of floppy molecules are rough. All the methods share these terms, and the spin–orbit shift.", "charges_and_bond_orders": "Intrinsic charges and spin populations come from the DFT code's own form of intrinsic atomic orbitals, and bond orders are Wiberg–Mayer indices in similar orbitals.", "spin_orbit_coupling": "Only degenerate radicals' first-order lowering is counted, from their PBE0 orbitals, or for a free atom from the DFT code's built-in PBE atom."}, "check_against_measurements": "On 25 measured binding enthalpies of neutral ligands (mostly CO on transition metals, and amines and ethers on group 13), ωB97M-V is off by a mean of 13 kJ/mol (12%), and misses the marks that were set beforehand. Its changes between like molecules are 52% off, and 23 of the 27 clear ones have the right sign. The other methods' mean errors are PBE0-D3(BJ) 14% (a miss), r²SCAN-D4 17% (a miss), ωB97M(2) 27% (a miss), CCSD(T) 9.9% on 18. CCSD(T)'s leaves out 2 cases with a free Cu atom or opposed spins, withheld by a rule made after this check showed that such values can be far off.", "check_of_the_search": "Of 139 random reactions that were searched again, with 2.5 times the effort and other random starts, 0 of 263 species and 2 of 32 saddles came out over 4 kJ/mol lower. The largest fall in a barrier was 41 kJ/mol (13%). The reaction enthalpies moved by a mean of 0.1 kJ/mol (0.04%). That leaves out 1 whose repeat hadn't ended.", "products_less_reactants": {"enthalpy_at_298_K_kJ_per_mol": {"ωB97M-V": 125.7, "PBE0-D3(BJ)": 139.1, "r²SCAN-D4": 163.7, "ωB97M(2)": 146.7, "CCSD(T)": 136.7}, "agreement": "The 5 values agree on its sign. They span 38 kJ/mol, or 30% of ωB97M-V's.", "its_parts_kJ_per_mol": {"ωB97M-V electronic energy": 131.3, "spin–orbit shift": 0.0, "PBE0-D3(BJ) zero-point energy": -3.4, "heating to 298 K": -2.2}, "PBE0-D3(BJ)_entropy_at_298_K_J_per_mol_K": 131, "ωB97M-V_Gibbs_energy_at_1_bar_kJ_per_mol": {"298 K": 87, "500 K": 57, "700 K": 28}, "D3(BJ)_dispersion's_part_of_PBE0's_value_kJ_per_mol": 5.1}, "the_broken_bond_in_PBE0-D3(BJ)": {"ligand": "NCMe", "distances_Å": {"Cu–N": 1.819}, "bond_order": 0.41, "relaxed_force_constant_N_per_m": 196, "ligand's_intrinsic_charge_e": 0.05, "ligand's_Bader_charge_e": 0.01, "electronic_energy_to_part_the_unrelaxed_fragments_kJ_per_mol": 159, "their_relaxation_afterwards_kJ_per_mol": {"the rest": -15, "the ligand": 0}}, "ceilings_on_the_rate": {"method": "A rough ceiling, as no path was searched: the equilibrium constant, times the rate at which the two products would rejoin if every collision of hard spheres 5 Å across did so, and at most kT/h. A barrier to rejoining, a change of spin or the need to line up makes the real rate lower, perhaps by powers of ten. It's the forward rate alone, in the high-pressure limit, so a small molecule at a reactor's pressure can be far slower, and a surface far faster. The rates aren't checked against measurements, and an error of 10 kJ/mol changes one 8-fold at 300 °C. The methods share their entropies, whose error can be tenfold too, and isn't in the spread.", "200 °C": {"log10_of_the_rate_per_s": {"ωB97M-V": 3.1, "PBE0-D3(BJ)": 1.6, "r²SCAN-D4": -1.1, "ωB97M(2)": 0.7, "CCSD(T)": 1.9}, "spread_across_methods_in_powers_of_ten": 4.2, "in_ωB97M-V": {"set_by": "the products' parting", "ΔH_kJ_per_mol": 123, "log10_of_the_prefactor_of_exp(−ΔH/RT)_per_s": 16.6}}, "300 °C": {"log10_of_the_rate_per_s": {"ωB97M-V": 5.5, "PBE0-D3(BJ)": 4.3, "r²SCAN-D4": 2.1, "ωB97M(2)": 3.6, "CCSD(T)": 4.5}, "spread_across_methods_in_powers_of_ten": 3.5, "in_ωB97M-V": {"set_by": "the products' parting", "ΔH_kJ_per_mol": 121, "log10_of_the_prefactor_of_exp(−ΔH/RT)_per_s": 16.6}}, "400 °C": {"log10_of_the_rate_per_s": {"ωB97M-V": 7.3, "PBE0-D3(BJ)": 6.2, "r²SCAN-D4": 4.3, "ωB97M(2)": 5.6, "CCSD(T)": 6.4}, "spread_across_methods_in_powers_of_ten": 2.9, "in_ωB97M-V": {"set_by": "the products' parting", "ΔH_kJ_per_mol": 120, "log10_of_the_prefactor_of_exp(−ΔH/RT)_per_s": 16.5}}}, "species": [{"species": "Cu(hfac)(NCMe)", "name": "(acetonitrile)(hexafluoroacetylacetonato)copper", "formula": "C7H4CuF6NO2", "spin": "singlet", "starts_relaxed": {"by the learned potential": 48, "by DFT, until clearly higher": 3}, "in_PBE0-D3(BJ)": {"bonds_to_the_centre": [{"ligand": "hfac", "count": 1, "binds": "by 2 of its 2 possible donor atoms", "distances_Å": {"Cu–O": [1.97, 1.977]}, "sum_of_those_bonds'_orders": 0.41, "ligand's_intrinsic_charge_e": -0.81}, {"ligand": "NCMe", "count": 1, "distances_Å": {"Cu–N": 1.819}, "bond_order": 0.41, "relaxed_force_constant_N_per_m": 196, "ligand's_intrinsic_charge_e": 0.05}], "angles_degrees": {"N–Cu–O": [133, 134], "O–Cu–O": [93]}, "centre's_charge_e": {"intrinsic": 0.76, "Bader": 0.79}, "dipole_moment_D": 9.46, "highest_filled_level_eV": -6.3, "orbital_gap_eV": 4.41, "zero_point_energy_kJ_per_mol": 299.0, "entropy_at_298_K_J_per_mol_K": 586, "strongest_harmonic_infrared_bands_[cm⁻¹,km/mol]": [[1188, 504], [1230, 484], [1280, 451], [1590, 294], [1707, 423]], "atoms_Å": "Cu 0.000 0.000 0.000; F -0.480 3.498 -3.908; C -1.154 2.750 -3.030; F -1.978 1.959 -3.722; F -1.903 3.572 -2.290; C -0.240 1.904 -2.125; O -0.869 1.204 -1.306; C 1.139 2.005 -2.307; C 2.045 1.279 -1.536; C 3.547 1.463 -1.818; F 4.171 1.907 -0.725; F 4.099 0.295 -2.158; F 3.795 2.328 -2.804; O 1.812 0.469 -0.615; H 1.516 2.665 -3.069; C -1.611 -2.688 3.102; C -1.081 -1.810 2.087; N -0.660 -1.112 1.279; H -2.000 -3.595 2.638; H -0.826 -2.960 3.809; H -2.419 -2.191 3.640"}}, {"species": "Cu(hfac)", "name": "(hexafluoroacetylacetonato)copper", "formula": "C5HCuF6O2", "spin": "singlet", "spins_tried": ["singlet", "triplet"], "starts_relaxed": {"by the learned potential": 30, "by DFT, until clearly higher": 4}, "in_PBE0-D3(BJ)": {"bonds_to_the_centre": [{"ligand": "hfac", "count": 1, "binds": "by 2 of its 2 possible donor atoms", "distances_Å": {"Cu–O": [1.897, 1.897]}, "sum_of_those_bonds'_orders": 0.55, "ligand's_intrinsic_charge_e": -0.76}], "angles_degrees": {"O–Cu–O": [110]}, "centre's_charge_e": {"intrinsic": 0.76, "Bader": 0.74}, "dipole_moment_D": 2.57, "highest_filled_level_eV": -7.0, "orbital_gap_eV": 4.3, "zero_point_energy_kJ_per_mol": 176.5, "entropy_at_298_K_J_per_mol_K": 475, "strongest_harmonic_infrared_bands_[cm⁻¹,km/mol]": [[1197, 508], [1225, 279], [1237, 415], [1288, 374], [1522, 434]], "atoms_Å": "Cu 0.000 0.000 0.000; F -2.976 2.127 3.443; C -1.777 1.558 3.316; F -1.729 0.519 4.149; F -0.861 2.445 3.707; C -1.475 1.092 1.879; O -0.338 0.563 1.779; C -2.459 1.305 0.907; C -2.400 0.966 -0.449; C -3.621 1.309 -1.325; F -4.114 0.197 -1.870; F -3.256 2.127 -2.312; F -4.604 1.901 -0.646; O -1.486 0.406 -1.107; H -3.364 1.785 1.241"}}, {"species": "MeCN", "name": "acetonitrile", "formula": "C2H3N", "smiles": "CC#N", "spin": "singlet"}], "run_times": ["search over shapes, conformers and spins, with the learned potential OrbMol-v2, 3 runs (6 to 21 atoms): 12 to 147 s each on 4 vCPUs (AMD EPYC).", "PBE0-D3(BJ) relaxations and vibrations, in the DFT code (21 atoms): 576 s on 16 vCPUs (AMD EPYC).", "single points in four functionals, with PBE0's charges and bond orders, in the DFT code (21 atoms): 207 s on 16 vCPUs (AMD EPYC).", "PBE0-D3(BJ) relaxations and vibrations, in the DFT code (15 atoms): 491 s on 8 vCPUs (AMD EPYC).", "single points in four functionals, with PBE0's charges and bond orders, in the DFT code (15 atoms): 517 s on 8 vCPUs (AMD EPYC).", "PBE0-D3(BJ) relaxations and vibrations, in the DFT code (6 atoms): 22 s on 4 vCPUs (AMD EPYC).", "single points in four functionals, with PBE0's charges and bond orders, in the DFT code (6 atoms): 14 s on 4 vCPUs (AMD EPYC).", "CCSD(T) in a triple-zeta basis, and MP2 in a quadruple-zeta one, in the DFT code (21 atoms): 55 s on one H200.", "CCSD(T) in a triple-zeta basis, and MP2 in a quadruple-zeta one, in the DFT code (15 atoms): 38 s on one H100.", "CCSD(T) in a triple-zeta basis, and MP2 in a quadruple-zeta one, in the DFT code (6 atoms): 6 s on 4 vCPUs (AMD EPYC).", "PBE0-D3(BJ) single points of the two unrelaxed fragments, in the DFT code (15 atoms): 68 s on 8 vCPUs (AMD EPYC)."]}